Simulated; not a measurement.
{"step": "H2* → 2 H*", "covered_by": "acac*, 4 in the cell, or 2.2 a nm²", "abbreviations": {"acac": "acetylacetonate, C5H7O2"}, "face": "Ir(211)", "about": "Part of a network of reactions for the thermal atomic layer deposition of Ir on itself. The slab was cut from the crystal at rev-vdW-DF2's lattice (a = 3.859 Å), and is 8.5 Å thick, with its lowest 50% of atoms held. It has (111) terraces three atoms wide, between (100) steps. In rev-vdW-DF2's tests of this slab with Cl, CO and an adatom, a finer k-mesh than the energies' moved an energy of adsorption by up to 0.008 eV (0.4%), a wider cell (where the site was the same) by 0.009 eV (0.5%), and more held layers by 0.02 eV (1.2%), where the percentages are of those energies' mean size.", "method": "Plane-wave PAW DFT in our DFT code. rev-vdW-DF2 made the structures and vibrations, from starts that learned potentials proposed, and r²SCAN+rVV10, optB88-vdW and RPBE are single points on those structures. optB88-vdW is close kin to rev-vdW-DF2, so their agreement shows little. RPBE has no dispersion, so it binds large fragments too weakly, to the slab and to each other. A star marks what is adsorbed. Energies are electronic, with no zero-point energy unless they say so. PET-MAD ran with D3 dispersion. The slab is Ir120, with its lowest 60 atoms held, in a cell of 1.82 nm² by 27.5 Å, with a dipole correction. Its k-mesh is 2×2 shifted for structures and 2×2 shifted for energies, which are extrapolated from a Gaussian smearing of 0.2 eV. Each energy had a search for lower electronic states. rev-vdW-DF2's also tested for a magnet, and the other methods have spin only where it found one. In a bond or a structure the slab's atoms are marked (s) and the layer's (l), and z is from the slab's highest atom under the layer alone. Atoms count as bonded within 1.22 times the sum of their covalent radii plus 0.1 Å, and hollows of different stacking aren't told apart. Wavenumbers are with the slab held still, so by the reduced mass the stretch of a bond to one of its atoms is too low, by up to about half where that atom is much the lighter. The layer is held still too, so the stretch of a heavy atom's bond to one of its light atoms can be several times too low. The layer's copies are spectators, and whatever the equation names is added to them. Every structure has that same count, which stay whole on the slab but are arranged anew, and its energy is taken against the layer alone, as its own search arranged it, which needn't be the lowest way. What is added can squeeze the spectators into the rest of a small cell, which can cost more than on a wide face at this coverage. Only a metal atom that is added, bare or in a complex, may bond to spectators, and not if one of its ligands is their like. Any other bond to one counts as another species, and so as another step. Whether such a layer would form, or last at a process's temperature, isn't tested here. Each reactant and product is at its lowest found, in a cell of its own with the whole layer. But H2* was sought by landing the free molecule, so a lower form may lie behind a barrier. A path may pass through such a form, and the values still count from the given one.", "the_layer_alone_in_rev-vdW-DF2": {"copies_by_their_bonds": {"C to 1 Ir (×2); O to 1 Ir (×2)": 3, "C to 1 Ir (×3); O to 1 Ir (×2)": 1}}, "search": "The learned potential PET-MAD began 18 scans and 40 guesses with the bonds half made, tried tops in 96 further arrangements of the spectators, and refined the lowest. DFT tried 3 of its lowest paths, and a lower one may exist. Moves between sites, of the spectators too, are taken to be faster than the step.", "known_errors": ["Against 15 barriers of small molecules on Ru, Rh, Ir and NiAl, derived from measurements (three are those of functionals that match molecular beams, one of them RPBE), the mean absolute error was 0.41 eV (46% of the mean size) in rev-vdW-DF2, 0.50 (55%) in r²SCAN+rVV10, 0.35 (39%) in optB88-vdW and 0.16 (18%) in RPBE. On average rev-vdW-DF2 put the 7 from the gas 0.56 eV (77%) too low, the 5 splittings on the surface 0.29 eV (31%) too low and the 3 recombinations 0.28 eV (22%) too high. In rev-vdW-DF2, 29 differences between them of over 0.2 eV (0.87 on average) were 58% off, and 86% had the right sign. So rev-vdW-DF2 missed our pass mark (0.2 eV and 25%, with differences under 50% off and 85% right in sign). RPBE met it. Trends between faces are barely tested. No measured case had a halogen, a precursor or a large ligand, or was on Mo or a silicide.", "That check is of clean faces. Among spectators only two values were checked, water's binding among O on Ru and CO's barrier to burning among O on Rh (with 0.44 of a layer, against the measured 0.5), and the mean absolute error was 0.18 eV (20% of the mean size) in rev-vdW-DF2, 0.33 (37%) in r²SCAN+rVV10, 0.18 (21%) in optB88-vdW and 0.27 (30%) in RPBE. These are too few for a pass.", "A lower arrangement may exist. A fragment that is no step's reactant has seldom had such a start.", "Of 161 random states and tops on covered faces, a search twice as long from another seed found one lower by over 0.1 eV for 29 (18%), by 1.12 eV at most, and only a higher one for 25. It found one for 1 of the 2 that had none.", "In 14 random cases with no spin in the narrower cells, VASP's r²SCAN+rVV10 gave the saddles' heights over their two ends within 0.008 eV of this program's on average (1.0% of their mean size), and 0.04 eV at worst."], "outcome": "The top is a saddle that was converged on DFT's forces, with a negative curvature along its mode. DFT relaxations from its two sides gave the structures before and after it. Those could stop at 0.05 eV/Å, so either may be a shelf and no true minimum. The saddle's mode hardly changes the reacting H–H distance, so it's mainly another motion, such as a turn, a slide or an approach to the slab.", "top_above_the_reactants_eV": {"covered": {"rev-vdW-DF2": 0.2, "r²SCAN+rVV10": 0.11, "optB88-vdW": 0.23, "RPBE": 0.36, "range": "0.25 eV, 111% of their mean size (0.12 eV without RPBE)"}}, "top_above_the_free_molecule_eV": {"covered": {"rev-vdW-DF2": 0.09, "r²SCAN+rVV10": 0.02, "optB88-vdW": 0.1, "RPBE": 0.37, "range": "0.35 eV, 241% of their mean size (0.08 eV without RPBE)", "signs": "too near zero to tell"}, "clean": {"rev-vdW-DF2": 0.04, "r²SCAN+rVV10": -0.03, "optB88-vdW": 0.04, "RPBE": 0.24}}, "top_above_the_products_eV": {"covered": {"rev-vdW-DF2": 1.03, "r²SCAN+rVV10": 1.27, "optB88-vdW": 0.92, "RPBE": 0.96, "range": "0.35 eV, 33% of their mean size (0.35 eV without RPBE)"}, "clean": {"rev-vdW-DF2": 1.58, "r²SCAN+rVV10": 1.8, "optB88-vdW": 1.47, "RPBE": 1.54}}, "reaction_energy_eV": {"covered": {"rev-vdW-DF2": -0.83, "r²SCAN+rVV10": -1.16, "optB88-vdW": -0.69, "RPBE": -0.6, "range": "0.56 eV, 68% of their mean size (0.47 eV without RPBE)", "signs": "agree"}}, "rise_of_the_top_from_the_clean_face_eV": {"rev-vdW-DF2": 0.05, "r²SCAN+rVV10": 0.05, "optB88-vdW": 0.06, "RPBE": 0.13, "range": "0.08 eV, of values near zero (0.01 eV without RPBE)", "signs": "agree"}, "rates": {"about": "By transition-state theory, at kT/h over the highest in free energy of the top and the two sides, with no tunnelling, diffusion or count of equivalent paths. Where two fragments meet, a constant is per site, and is to be multiplied by both coverages. The adsorbate's atoms vibrate harmonically on a rigid slab, with imaginary modes and those under 50 cm⁻¹ raised to that, which understates the entropy of what is loosely bound. They leave out the layer's own vibrations and the entropy of its arrangements.", "°C": [200, 300, 400], "forward": {"rev-vdW-DF2_zero_point_change_to_the_top_eV": 0.01, "rev-vdW-DF2_prefactor_over_the_top_at_300_°C_per_s": "5.3e+11", "log10_rate_constant_per_s": {"rev-vdW-DF2": [9.6, 9.9, 10.2], "r²SCAN+rVV10": [10.5, 10.7, 10.8], "optB88-vdW": [9.2, 9.6, 9.9], "RPBE": [7.9, 8.5, 9.0], "range": [2.6, 2.2, 1.8], "range_without_RPBE": [1.3, 1.1, 0.9]}}, "backward": {"rev-vdW-DF2_zero_point_change_to_the_top_eV": -0.02, "rev-vdW-DF2_prefactor_over_the_top_at_300_°C_per_s": "4.5e+13", "log10_rate_constant_per_s": {"rev-vdW-DF2": [2.7, 4.8, 6.2], "r²SCAN+rVV10": [0.2, 2.6, 4.4], "optB88-vdW": [3.9, 5.8, 7.0], "RPBE": [3.5, 5.4, 6.7], "range": [3.7, 3.2, 2.6], "range_without_RPBE": [3.7, 3.2, 2.6]}}, "from_the_gas": {"about": "Of an ideal gas that is trapped at every collision, and then either leaves or takes this step, on 15 sites a nm². It assumes a free way to where the path begins, which may be a ready hole in the layer, so the real chance may be orders of magnitude lower.", "collisions_per_site_and_s_at_10_Pa": [57000.0, 52000.0, 48000.0], "log10_chance_per_collision_if_the_way_in_is_free": {"rev-vdW-DF2": [-2.5, -2.2, -2.0], "r²SCAN+rVV10": [-1.7, -1.6, -1.4], "optB88-vdW": [-2.6, -2.3, -2.0], "RPBE": [-5.5, -4.6, -4.0], "range": [3.8, 3.0, 2.6], "range_without_RPBE": [0.9, 0.7, 0.6]}}}, "in_rev-vdW-DF2": {"apart": {"H2*": "it lies clear of the slab", "H*": "H to 2 Ir"}, "along_the_path": {"before": {"eV_against_the_top_on_the_structures_mesh": -0.13, "parting_H1–H2_Å": 0.75, "bonded": "it lies clear of the slab"}, "top": {"eV_against_the_top_on_the_structures_mesh": 0.0, "parting_H1–H2_Å": 0.78, "bonded": "no bond to the slab"}, "after": {"eV_against_the_top_on_the_structures_mesh": -0.67, "parting_H1–H2_Å": 1.92, "bonded": "H to 2 Ir; H to 1 Ir"}}, "at_the_top": {"bonds_to_the_slab_Å": "none, and the nearest contact is 2.30 Å", "own_bonds_Å": {"H1–H2": 0.78}, "bader_charge_e": 0.01, "bader_charges_e": {"H1": 0.03, "H2": -0.02}, "work_function_eV": {"the_layer_alone": 3.94, "with_it": 3.86}, "wavenumbers_cm-1": "368i 238 284 392 406 3899", "to_the_nearest_spectators_Å": ["H2–C(l) 2.65", "H2–H(l) 3.05", "H2–O(l) 3.77"], "structure_Å": "H1 0.00 0.00 1.19; H2 0.58 0.46 1.42; C(l) 1.78 -1.76 2.22; H(l) -1.25 2.86 1.91; O(l) 3.54 2.75 1.84"}}, "notes": ["Some of the clean face's values are from a cell of another width.", "On the clean face, the saddle's mode hardly changes the reacting H–H distance, so it's mainly another motion, such as a turn, a slide or an approach to the slab."], "doubts": ["Some of these results are doubtful; see the notes after them."], "notes_on_the_results": {"doubts": ["On PET-MAD 11 of 56 starts of H2* broke up, so it may split where it reaches the slab, as most of those starts put it in a ready hole in the layer. Its state is only the lowest that stayed whole."]}, "run_times": ["a search for a fragment's layers with the learned potential PET-MAD (260 atoms): 10,130 s on 16 vCPUs (AMD EPYC).", "anneals by molecular dynamics, and relaxations with a learned potential, and not DFT (176 atoms): 129 s on one shared H100.", "relaxations with a learned potential, and not DFT (176 atoms): 2 s on one shared H100.", "rev-vdW-DF2 relaxation of a slab in our DFT code, 4 runs (176 atoms): 1,078 to 1,795 s each on 16 vCPUs (AMD EPYC).", "rev-vdW-DF2 single point on a slab in our DFT code, with a search for lower electronic states, 4 runs (176 to 178 atoms): 102 to 1,017 s each on 16 vCPUs (AMD EPYC).", "a search for a fragment's poses with the learned potential PET-MAD (122 atoms): 395 s on 16 vCPUs (AMD EPYC).", "a search for a step's saddles with the learned potential PET-MAD, 2 runs (122 to 178 atoms): 1,055 to 4,235 s each on 16 vCPUs (AMD EPYC, Intel Xeon).", "a search for a fragment's poses among spectators with the learned potential PET-MAD (178 atoms): 1,383 s on 16 vCPUs (Intel Xeon).", "rev-vdW-DF2 search for a saddle and its ends in our DFT code, with the learned potential PET-MAD choosing the steps (178 atoms): 8,722 s on 16 vCPUs (Intel Xeon).", "r²SCAN+rVV10 single point on a slab in our DFT code, with a search for lower electronic states, 2 runs (176 to 178 atoms): 455 to 675 s each on 16 vCPUs (AMD EPYC, Intel Xeon).", "optB88-vdW single point on a slab in our DFT code, with a search for lower electronic states, 2 runs (176 to 178 atoms): 159 to 169 s each on 16 vCPUs (AMD EPYC, Intel Xeon).", "RPBE single point on a slab in our DFT code, with a search for lower electronic states, 2 runs (176 to 178 atoms): 87 to 149 s each on 16 vCPUs (AMD EPYC, Intel Xeon).", "rev-vdW-DF2 force constants of an adsorbate by finite differences in our DFT code (178 atoms): 550 s on 16 vCPUs (AMD EPYC)."]}